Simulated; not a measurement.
{"formula": "NaCaB5O6(OH)6·5H2O", "space_group": "P-1", "property": "relaxed structure and ground state", "method": {"name": "LAK", "program": "VASP 6.6.1", "in_general": "The crystal is relaxed with density functional theory in VASP, a plane-wave PAW code, using LAK, a meta-GGA functional, with spin. DFT starts from a learned potential's guess (PET-MAD or PET-OMat) where that lies near the starting structure, and from the starting structure too where the guess goes far. A few collinear magnetic orders are tried wherever a moment survives, and the relaxation keeps the starting symmetry unless such an order lowers it. All this is at 0 K, for perfectly ordered crystals, without zero-point energy, spin–orbit coupling, a Hubbard U or long-range dispersion forces. VASP gives the energies, forces and stresses, and our own optimiser moves the atoms and the cell, with the stress corrected for the finite cutoff."}, "values": {"volume_Å3_per_atom": 8.39, "density_g_per_cm3": 2.01, "formation_energy_eV_per_atom": -1.736, "band_gap_eV": 5.49, "least_direct_gap_eV": 5.54, "magnetic_order": "none"}, "structure": {"cell": {"a": 6.627, "b": 8.73, "c": 12.768, "alpha": 105.45, "beta": 90.56, "gamma": 108.64}, "sites": [["Na", "2i", 0.2461, 0.4786, 0.0013], ["Ca", "2i", 0.3022, 0.1426, 0.5272], ["H", "2i", 0.0324, 0.7864, 0.5517], ["H", "2i", 0.0898, 0.5809, 0.8442], ["H", "2i", 0.07, 0.0855, 0.7114], ["H", "2i", 0.0911, 0.1049, 0.9186], ["H", "2i", 0.123, 0.1461, 0.1113], ["H", "2i", 0.1153, 0.398, 0.3224], ["H", "2i", 0.1388, 0.8235, 0.8161], ["H", "2i", 0.1895, 0.4371, 0.6321], ["H", "2i", 0.2971, 0.0763, 0.7315], ["H", "2i", 0.3272, 0.1898, 0.971], ["H", "2i", 0.2874, 0.5766, 0.4771], ["H", "2i", 0.327, 0.8061, 0.0893], ["H", "2i", 0.333, 0.799, 0.9642], ["H", "2i", 0.4335, 0.5341, 0.6422], ["H", "2i", 0.3969, 0.364, 0.8057], ["H", "2i", 0.4917, 0.4437, 0.1766], ["B", "2i", 0.1008, 0.6504, 0.2264], ["B", "2i", 0.2192, 0.7625, 0.4258], ["B", "2i", 0.2123, 0.1895, 0.2756], ["B", "2i", 0.3316, 0.9493, 0.2994], ["B", "2i", 0.4294, 0.8245, 0.7703], ["O", "2i", 0.0026, 0.4819, 0.8651], ["O", "2i", 0.0615, 0.1093, 0.1732], ["O", "2i", 0.0739, 0.84, 0.4935], ["O", "2i", 0.091, 0.6253, 0.3279], ["O", "2i", 0.1506, 0.3187, 0.353], ["O", "2i", 0.1824, 0.1949, 0.9798], ["O", "2i", 0.2069, 0.8003, 0.2086], ["O", "2i", 0.2115, 0.0657, 0.3326], ["O", "2i", 0.2222, 0.1483, 0.7133], ["O", "2i", 0.2436, 0.7627, 0.8165], ["O", "2i", 0.322, 0.431, 0.6019], ["O", "2i", 0.336, 0.6976, 0.491], ["O", "2i", 0.38, 0.8968, 0.3932], ["O", "2i", 0.3946, 0.7718, 0.0231], ["O", "2i", 0.4312, 0.2638, 0.2415], ["O", "2i", 0.4668, 0.9698, 0.7425], ["O", "2i", 0.4841, 0.4675, 0.8595]], "relaxed_in": "LAK", "starting_structure": "a measured one from the Crystallography Open Database", "before_relaxation": {"space_group": "P-1", "cell": {"a": 6.678, "b": 8.816, "c": 12.87, "alpha": 104.98, "beta": 90.36, "gamma": 109.05}, "sites": [["Na", "2i", 0.2438, 0.4774, 0.0015], ["Ca", "2i", 0.3042, 0.1422, 0.5256], ["H", "2i", 0.025, 0.807, 0.545], ["H", "2i", 0.078, 0.555, 0.842], ["H", "2i", 0.088, 0.092, 0.718], ["H", "2i", 0.113, 0.12, 0.931], ["H", "2i", 0.122, 0.134, 0.127], ["H", "2i", 0.128, 0.379, 0.331], ["H", "2i", 0.147, 0.811, 0.813], ["H", "2i", 0.229, 0.439, 0.627], ["H", "2i", 0.285, 0.086, 0.73], ["H", "2i", 0.294, 0.192, 0.973], ["H", "2i", 0.302, 0.603, 0.478], ["H", "2i", 0.336, 0.798, 0.078], ["H", "2i", 0.338, 0.809, 0.979], ["H", "2i", 0.418, 0.513, 0.634], ["H", "2i", 0.421, 0.392, 0.816], ["H", "2i", 0.487, 0.445, 0.165], ["B", "2i", 0.1005, 0.6536, 0.23], ["B", "2i", 0.2166, 0.7656, 0.4263], ["B", "2i", 0.2179, 0.1891, 0.276], ["B", "2i", 0.3315, 0.9494, 0.2998], ["B", "2i", 0.4276, 0.8263, 0.7697], ["O", "2i", 0.0025, 0.4776, 0.8597], ["O", "2i", 0.0631, 0.1132, 0.1772], ["O", "2i", 0.0735, 0.842, 0.4932], ["O", "2i", 0.0888, 0.6299, 0.3308], ["O", "2i", 0.1639, 0.3183, 0.3531], ["O", "2i", 0.185, 0.1925, 0.9794], ["O", "2i", 0.2071, 0.8015, 0.211], ["O", "2i", 0.216, 0.065, 0.3323], ["O", "2i", 0.224, 0.1462, 0.7106], ["O", "2i", 0.2405, 0.7617, 0.813], ["O", "2i", 0.3302, 0.4293, 0.6021], ["O", "2i", 0.3317, 0.7008, 0.4915], ["O", "2i", 0.3792, 0.8976, 0.3934], ["O", "2i", 0.3893, 0.7748, 0.0235], ["O", "2i", 0.4333, 0.2591, 0.2398], ["O", "2i", 0.4664, 0.9711, 0.7424], ["O", "2i", 0.487, 0.4707, 0.8586]]}}, "measured": ["Measured at an unlisted temperature: a = 6.678 Å, b = 8.816 Å, c = 12.870 Å, α = 104.98°, β = 90.36° and γ = 109.05° (Ghose et al., American Mineralogist 63, 160, 1978; COD 9000600). The relaxed volume is 2.5% smaller. In the measured cell, the relaxed fractional coordinates put every atom but H within 0.09 Å of its measured place, and every H within 0.27 Å. A measured place of H is often rough, above all where it was found with X-rays, which hardly see H and put it too near the atom that it is bonded to."], "notes_on_the_results": {"notes": ["Relaxed NaCaB₅O₆(OH)₆·5H₂O: space group P-1, 80 atoms in the primitive cell, 8.39 Å³ per atom, 2.01 g/cm³", "Neighbours: Na has 6 O at 2.31 to 2.42 Å [NaO₆ octahedron, angles 82 to 104°]. Ca has 8 O at 2.40 to 2.56 Å. H1, H3, H4, H5, H8, H10, H13, H14, H15 and H16 have 1 O at 0.97 to 0.98 Å, and face 1 O at 1.76 to 1.93 Å (O–H···O 153 to 177°). H2, H7, H9 and H12 have 1 O at 0.98 to 1.00 Å, and face 1 O at 1.61 to 1.73 Å (O–H···O 161 to 176°). H6 has 1 O at 0.97 Å, and faces 1 O at 2.03 Å (O–H···O 154°). H11 has 1 O at 0.97 Å, and faces 1 O at 2.27 Å (O–H···O 148°). B1 and B5 have 3 O at 1.35 to 1.39 Å. B2, B3 and B4 have 4 O at 1.45 to 1.51 Å. O1 has 1 H at 0.98 Å, 1 B at 1.39 Å and 2 Na at 2.37 and 2.42 Å. O2, O5 and O10 have 1 H at 0.97 to 1.00 Å and 1 B at 1.38 to 1.50 Å. O3 has 1 H at 0.98 Å, 1 B at 1.50 Å and 2 Ca at 2.51 and 2.56 Å. O4, O7, O15 and O16 have 2 B at 1.35 to 1.51 Å (119 to 122° apart). O6 and O14 have 2 H at 0.97 to 0.98 Å (105 to 109° apart) and 1 Na at 2.31 to 2.37 Å. O8 has 2 B at 1.45 and 1.46 Å (122° apart) and 1 Ca at 2.41 Å. O9 and O11 have 2 H at 0.97 to 0.99 Å (105 to 106° apart) and 1 Ca at 2.40 to 2.43 Å. O12 has 1 H at 0.97 Å, 1 B at 1.46 Å and 1 Ca at 2.41 Å. O13 has 2 B at 1.46 and 1.47 Å (121° apart) and 2 Ca at 2.49 and 2.56 Å. O17 has 2 H at 0.97 and 0.98 Å (106° apart) and 2 Na at 2.35 and 2.42 Å (Na–O–Na 87°). The shortest Na–Na distance is 3.27 Å and Ca–Ca 3.92 Å.", "The strongest bonds, judged by their lengths, form layers, and the shortest contact between those is H–O at 1.72 Å. Between atoms other than H it is O–O at 2.70 Å.", "DFT ends in this structure both from the starting structure and from a learned potential's guess.", "Formation energy: −1.736 eV per atom, from bcc Na (space group Im-3m), fcc Ca (space group Fm-3m), H₂ molecules, α-rhombohedral B (space group R-3m) and O₂ molecules.", "Magnetism: no moments survive from a start with parallel spins.", "Band gap (LAK): 5.49 eV, indirect, from the zone-boundary point k = (0, 0.5, −0.5) to Γ. The least direct gap is 5.54 eV, at Γ. Here k is in the reciprocal axes of the conventional cell."]}, "run_times": {"this_calculation": ["The learned potential PET-MAD, first guess at the structure, which DFT may not use (80 atoms): 41 s on 4 vCPUs (AMD EPYC).", "VASP, LAK single point, 2 runs (80 atoms, 8 k-points, spin-polarised, light settings): 12 to 22 min each on 16 vCPUs.", "The learned potential PET-OMat, finite-difference Hessian to precondition DFT's relaxation, 3 runs (80 atoms): 43 to 57 s each on 4 vCPUs, summing to 2.4 min.", "VASP, LAK relaxation, 2 runs (80 atoms): 56 min (8 k-points, 11 steps) and 83 min (6 k-points, 25 steps) on 16 vCPUs.", "VASP, LAK relaxation (80 atoms, 40 k-points, 3 steps): 54 min on 32 vCPUs (AMD EPYC).", "VASP, LAK single point with band energies (80 atoms, 18 k-points, bands at 130 k-points): 2.2 h on 16 vCPUs (Intel Xeon).", "Together these used 110 vCPU-hours."]}}